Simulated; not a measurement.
{"formula": "KPSeS2", "space_group": "Immm", "property": "refractive index and optical absorption", "method": {"name": "r²SCAN+rVV10 by independent particles, moved to HSE06's gap, without excitons, local fields, phonons or spin–orbit coupling", "program": "dft", "known_error": "In our tests on 54 crystals with direct gaps over 1.2 eV, it missed the refractive index measured below the gap by 3% on average, while Abbe numbers were about a quarter too high, and absorption near the edge was often only half the measured."}, "notes": ["Local fields, which are strong in a molecule or a molecular ion, would lower the index most along its bonds, and can halve the birefringence.", "The onsets share the error of HSE06's gap. In our tests on 150 semiconductors to which it gave 1 to 4 eV, HSE06 missed the measured gap by 0.3 eV on average, and was up to about 1 eV too narrow in ionic ones.", "Coordinates of k are in the reciprocal axes of the conventional cell.", "The remaining notes are on the crystal's structure and ground state.", "The gap in r²SCAN+rVV10 is typically 20 to 30% too narrow, by our tests."], "values": {"refractive_index_at_long_wavelengths": 2.23, "electronic_permittivity": 4.95, "refractive_index_at_589_nm": 2.41, "refractive_index_at_589_nm_by_polarisation": {"along a": 2.44, "along b": 2.29, "along c": 2.5}, "birefringence_at_long_wavelengths": 0.183, "birefringence_at_589_nm": 0.211, "abbe_number": null, "onset_of_direct_absorption_at_1_per_μm_eV": 2.42, "onset_above_band_gap_eV": 0.23, "onset_of_direct_absorption_at_10_per_μm_eV": 2.95, "direct_absorption_at_589_nm_per_μm": 0, "efficiency_of_an_ideal_solar_cell_0.5_μm_thick_by_direct_absorption_percent": 13.6}, "structure": {"cell": {"a": 6.91, "b": 8.161, "c": 9.348}, "sites": [["K", "4g", 0, 0.2545, 0], ["P", "4i", 0, 0, 0.333], ["Se", "4h", 0, 0.2072, 0.5], ["S", "8m", 0.2454, 0, 0.2241]], "relaxed_in": "r²SCAN+rVV10", "starting_structure": "a calculated one, made by putting other elements into a structure from the Materials Project or the Crystallography Open Database and relaxing it with the learned potential PET-OMat"}, "ground_state": {"method": "r²SCAN+rVV10", "program": "dft", "energy_above_hull_meV_per_atom": 12, "magnetic_order": "none"}, "notes_on_the_results": {"notes": ["Every transition is moved up by 0.68 eV, which makes the least direct gap 2.24 eV, as in HSE06. The band gap in HSE06 is 2.19 eV, and without phonons nothing is absorbed between the two.", "The transition across r²SCAN+rVV10's least direct gap, at the zone-boundary point k = (0, 0.5, 0.5), is forbidden or nearly so: its Kane energy 2|p|²/m is under 0.01 eV. The first transition at that point whose mean Kane energy is 1 eV or more lies 0.83 eV higher.", "Some polarisation reaches 1 per μm at 2.36 eV, and at 2.62 eV all of them do, a spread of 0.26 eV. By axis, it is first reached at 2.36 eV along a, 2.52 eV along b and 2.62 eV along c.", "Up to 9 eV, the mean ε₂, smoothed by 0.1 eV, has peaks of 2.8 at 3.3 eV, 3.8 at 4.5 eV and 8.5 at 8.4 eV.", "The mean index rises by 0.1992 from 656 to 486 nm, for an Abbe number of 7.1, which doesn't count, since the crystal absorbs at or near those wavelengths.", "Sunlight (AM1.5G) offers 10.7 mA/cm² above the band gap of 2.19 eV, of which a film 500 nm thick on a mirror, with no reflection at its front, absorbs 7.9. With only the radiative loss of a perfect absorber with that gap, a film's efficiency would be 13.6%."]}, "run_times": {"this_property": ["HSE06 single point with band energies (10 atoms, 45 k-points, bands at 5 k-points): 29 s on 16 vCPUs (Intel Xeon).", "r²SCAN+rVV10 single point with independent-particle optics (10 atoms, 4×4×4 k-mesh, 90 bands, k·p interpolation between the k-points): 1.9 min on 4 vCPUs (Intel Xeon).", "r²SCAN+rVV10 single point with independent-particle optics (10 atoms, 4×4×4 k-mesh, 1 k-point for the optics, 19 empty bands): 24 s on 4 vCPUs (Intel Xeon).", "Together these used 17 vCPU-minutes."]}}